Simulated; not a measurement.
{"material": "amorphous SiO₂/largely crystalline HfO₂ with an oxide layer of 75% Ba and 25% Cs", "family": "dipole layers between amorphous silica and largely crystalline hafnia", "design": {"dopant": "Ba", "codopant": "Cs", "share": 25}, "added_cations_1e14_per_cm2": {"Ba": 5.44, "Cs": 1.81}, "method": "Learned potentials made this structure. NEP89 quenched the two films, and PET-MAD relaxed them, and then, with every mass set to 25 u, melted the middle of the stack at 5000 K, held it at 3200 K for 4.5 ps, cooled it to 1400 K in 9 ps and then to 100 K, and relaxed it. r²SCAN at 500 eV (PAW, Γ point, dipole correction) then relaxed it for up to 12 steps, towards 0.12 eV/Å. Atoms tagged 0 stayed where the potentials put them, and those tagged 2 moved as one body. The undoped stacks' and crystalline oxides' values were calculated beforehand in the DFT code, with the same PAW files. A threshold shift is the vacuum step of a blank, which is the same stack with a layer of HfO₂, less this stack's.", "check_against_measurements": "This method missed its check: for six elements, differences between mean shifts were 0.32 V off, where 0.25 was allowed and predicting no change gives 0.44. That supports a large change's direction, and not its size. The other quantities are unchecked. No measured shift was compared for Ba. No measured shift was compared for Cs.", "limits": "There is no silicon channel, gate metal or fixed charge, and the layer was put at the interface by hand. The potentials have no explicit long-range electrostatics. PET-MAD's energies favour large dipoles more than r²SCAN's do, so it probably exaggerates differences between layers. The slab's free faces can set its gap. The melt's height is fixed by an assumed volume for each oxide, which the added thickness mostly repeats.", "note": "This is one small glass. Its step scatters from glass to glass by 0.6 to 1.2 V, depending on the layer, so only the mean of many is a prediction. A state's shares are as the DFT code divides it among the atoms, and another division would give other shares.", "zero_of_the_shifts": "The blank only adds HfO₂ to HfO₂, which should shift nothing, yet its vacuum step lies 0.26 ± 0.05 V from that of the stack with no layer, for an unknown cause. So the zero of these shifts is unsure by about that much, and those from the blank were mostly more negative than the measured ones.", "threshold_shift_of_all_cells_V": {"mean": -1.542, "standard_error": 0.089, "cells": 127, "mean_from_the_stack_with_no_layer": -1.273}, "r2SCAN": {"vacuum_step_hafnia_less_silica_eV": -0.476, "slab_gap_eV": 3.193, "highest_filled_state_shares": {"O": 0.88, "Si": 0.0, "Hf": 0.0, "Cs": 0.0, "Ba": 0.11}, "lowest_empty_state_shares": {"O": 0.51, "Si": 0.02, "Hf": 0.27, "Cs": 0.05, "Ba": 0.15}, "threshold_shift_V": -0.55, "largest_force_left_eV_per_angstrom": 0.672, "dopants": {"Ba": {"effective_coordination_number": 5.21, "oxygen_bond_angstrom": 2.669, "share_of_its_oxygens_on_Si": 0.5, "share_of_its_oxygens_on_Hf": 0.5}, "Cs": {"effective_coordination_number": 6.49, "oxygen_bond_angstrom": 3.093, "share_of_its_oxygens_on_Si": 0.86, "share_of_its_oxygens_on_Hf": 0.21}}, "Si_O_Si_bridges": 44, "oxygens_on_one_Si": 8, "O_O_bonds": 0}, "structure_from_the_learned_potentials": {"cell_angstrom": [10.5, 10.5, 30.0], "elements": "O Si O Si O O O O O O Si O Si O O O O Si O Si O O O Si O O Si O O O O Si Si Si O O Si O Si O O O O O O O Si Si Si O Si O Si Si O Si O O O O Si O Si Si O O O O O O Si O O Hf O O O O O O O Hf O O Hf O O Hf Hf Hf Hf O O O O O Hf O O O O O Hf O Hf Hf Hf O Hf O Hf Hf O O O Hf O Hf Hf O O O O Hf O O O O O O Hf O O Hf O O Hf O O Hf Hf O O O O Cs Ba O Ba O Ba Ba O O Ba O Ba Cs O", "tags": "100011000101101101011011100110011111000111001110001001111000010000000100112112122211122211122211212112212121122112112112212212222112221121122211111111111111111", "positions_angstrom": [[1.724, 3.22, 10.291], [8.499, 0.38, 6.533], [6.005, 5.307, 8.126], [9.253, 5.872, 7.068], [7.544, 9.566, 12.311], [6.404, 3.432, 10.388], [2.183, 1.842, 8.314], [8.112, 10.235, 7.976], [0.698, 2.908, 6.394], [6.247, 9.402, 9.942], [9.8, 2.844, 7.241], [8.287, 5.682, 10.631], [1.043, 1.871, 9.476], [5.594, 0.103, 7.507], [3.658, 3.914, 12.026], [1.132, 9.717, 17.16], [1.512, 9.627, 7.983], [6.102, 9.796, 11.559], [10.091, 1.973, 8.577], [9.35, 6.759, 9.98], [4.158, 4.281, 9.445], [7.318, 10.379, 5.521], [6.772, 1.265, 9.489], [4.176, 5.483, 12.362], [7.638, 6.992, 12.778], [7.854, 5.862, 6.236], [1.434, 7.113, 6.219], [9.604, 8.499, 13.471], [2.548, 8.264, 9.981], [1.994, 0.681, 5.954], [9.397, 4.352, 7.607], [1.072, 0.161, 15.811], [8.498, 8.267, 12.309], [3.325, 3.4, 10.505], [1.21, 9.734, 14.41], [4.837, 9.184, 12.244], [5.011, 2.874, 6.318], [5.503, 6.865, 6.018], [4.252, 7.87, 6.026], [9.046, 8.148, 10.787], [1.401, 8.224, 12.298], [0.951, 0.782, 10.602], [9.069, 6.907, 8.332], [4.816, 9.271, 5.31], [0.456, 6.528, 10.4], [2.943, 6.262, 11.575], [7.25, 5.578, 11.987], [2.5, 8.381, 8.374], [2.096, 2.129, 6.71], [8.59, 2.023, 6.511], [1.804, 7.244, 11.038], [5.71, 4.23, 5.737], [5.738, 3.947, 9.002], [0.702, 8.302, 13.786], [5.633, 5.769, 11.641], [5.807, 1.906, 10.602], [1.011, 7.139, 14.804], [1.685, 7.072, 7.838], [0.053, 6.23, 6.1], [9.991, 10.393, 6.227], [1.025, 9.971, 6.452], [4.201, 5.646, 13.947], [6.66, 10.376, 8.689], [6.28, 5.552, 6.524], [3.852, 8.416, 7.493], [5.303, 1.534, 5.436], [3.381, 3.003, 6.284], [5.571, 2.79, 7.863], [1.128, 8.597, 5.624], [7.54, 4.358, 12.934], [5.718, 0.02, 5.884], [2.946, 6.941, 5.533], [1.077, 5.371, 20.909], [8.045, 9.232, 19.294], [6.369, 9.192, 22.87], [9.619, 5.512, 18.899], [4.708, 7.748, 20.739], [6.366, 3.945, 22.871], [9.704, 0.371, 18.902], [8.119, 3.619, 24.682], [8.119, 8.87, 24.683], [4.617, 5.059, 23.165], [0.892, 0.19, 20.856], [8.168, 0.03, 20.982], [9.78, 1.48, 20.637], [9.868, 9.193, 22.867], [1.125, 1.177, 24.63], [8.117, 10.308, 23.157], [8.852, 0.972, 17.226], [1.213, 4.478, 18.913], [8.229, 4.024, 19.241], [9.871, 1.218, 22.676], [4.619, 1.177, 24.629], [2.865, 3.946, 22.872], [4.917, 2.396, 15.314], [2.846, 5.913, 19.024], [4.619, 10.307, 23.158], [4.754, 0.023, 20.932], [1.116, 3.617, 24.69], [0.979, 7.939, 20.808], [4.463, 9.236, 17.362], [6.368, 6.469, 22.68], [2.867, 7.723, 24.261], [8.173, 5.256, 21.048], [2.867, 2.47, 24.257], [4.446, 4.414, 18.995], [9.868, 2.472, 24.258], [9.849, 8.199, 18.939], [0.959, 9.418, 19.32], [1.114, 8.87, 24.684], [1.118, 5.057, 23.164], [9.826, 6.699, 20.586], [2.812, 8.704, 19.327], [2.87, 1.223, 22.67], [7.988, 2.549, 20.584], [2.81, 6.991, 20.675], [4.614, 3.617, 24.685], [6.42, 6.548, 20.548], [4.857, 9.203, 19.288], [9.871, 3.942, 22.871], [8.111, 1.18, 24.627], [4.657, 5.261, 20.95], [1.124, 6.429, 24.634], [1.117, 10.309, 23.156], [6.478, 0.128, 18.979], [2.872, 6.473, 22.677], [2.866, 9.197, 22.875], [9.868, 6.469, 22.68], [8.12, 6.429, 24.635], [8.122, 7.798, 20.81], [6.26, 1.346, 20.563], [6.366, 1.219, 22.671], [4.619, 8.866, 24.683], [6.369, 7.721, 24.262], [6.481, 7.972, 18.965], [5.383, 2.683, 19.452], [9.868, 7.725, 24.259], [6.561, 5.172, 19.003], [4.498, 4.885, 17.08], [6.366, 2.472, 24.255], [8.12, 5.059, 23.162], [4.618, 6.426, 24.639], [1.086, 5.107, 17.056], [2.756, 3.266, 18.749], [2.189, 1.272, 15.655], [6.088, 9.418, 15.013], [2.788, 0.162, 12.242], [8.052, 2.794, 17.556], [2.712, 3.798, 15.22], [4.164, 1.934, 10.465], [3.166, 7.113, 16.626], [9.778, 6.911, 16.666], [10.299, 3.043, 19.498], [10.097, 0.915, 15.736], [6.372, 4.186, 15.334], [6.043, 0.966, 11.88], [4.167, 1.341, 17.319], [9.08, 2.053, 12.075], [8.119, 9.674, 17.171]]}, "structure_after_r2SCAN": {"cell_angstrom": [10.5, 10.5, 30.0], "elements": "O Si O Si O O O O O O Si O Si O O O O Si O Si O O O Si O O Si O O O O Si Si Si O O Si O Si O O O O O O O Si Si Si O Si O Si Si O Si O O O O Si O Si Si O O O O O O Si O O Hf O O O O O O O Hf O O Hf O O Hf Hf Hf Hf O O O O O Hf O O O O O Hf O Hf Hf Hf O Hf O Hf Hf O O O Hf O Hf Hf O O O O Hf O O O O O O Hf O O Hf O O Hf O O Hf Hf O O O O Cs Ba O Ba O Ba Ba O O Ba O Ba Cs O", "tags": "100011000101101101011011100110011111000111001110001001111000010000000100112112122211122211122211212112212121122112112112212212222112221121122211111111111111111", "positions_angstrom": [[1.722, 3.258, 10.252], [8.499, 0.38, 6.533], [6.005, 5.307, 8.126], [9.253, 5.872, 7.068], [7.308, 9.376, 12.334], [6.383, 3.416, 10.389], [2.183, 1.842, 8.314], [8.112, 10.235, 7.976], [0.698, 2.908, 6.394], [6.192, 9.391, 9.904], [9.8, 2.844, 7.241], [8.304, 5.586, 10.596], [1.04, 1.878, 9.49], [5.594, 0.103, 7.507], [3.684, 3.906, 11.953], [0.812, 9.96, 16.918], [1.512, 9.627, 7.983], [5.942, 9.742, 11.514], [10.091, 1.973, 8.577], [9.33, 6.717, 9.96], [4.156, 4.293, 9.402], [7.318, 10.379, 5.521], [6.793, 1.261, 9.483], [4.161, 5.487, 12.237], [7.754, 6.819, 12.79], [7.854, 5.862, 6.236], [1.434, 7.113, 6.219], [9.534, 8.594, 13.299], [2.561, 8.261, 9.955], [1.994, 0.681, 5.954], [9.397, 4.352, 7.607], [0.591, 0.095, 15.446], [8.392, 8.203, 12.247], [3.326, 3.384, 10.438], [1.189, 9.436, 14.388], [4.635, 9.154, 12.127], [5.011, 2.874, 6.318], [5.503, 6.865, 6.018], [4.252, 7.87, 6.026], [8.914, 8.097, 10.722], [1.385, 8.148, 12.215], [0.945, 0.845, 10.664], [9.069, 6.907, 8.332], [4.816, 9.271, 5.31], [0.429, 6.519, 10.35], [2.946, 6.206, 11.407], [7.294, 5.452, 11.951], [2.5, 8.381, 8.374], [2.096, 2.129, 6.71], [8.59, 2.023, 6.511], [1.8, 7.227, 10.954], [5.71, 4.23, 5.737], [5.738, 3.947, 9.002], [0.569, 8.152, 13.611], [5.678, 5.738, 11.627], [5.793, 1.878, 10.577], [0.656, 6.806, 14.45], [1.685, 7.072, 7.838], [0.053, 6.23, 6.1], [9.991, 10.393, 6.227], [1.025, 9.971, 6.452], [4.093, 5.69, 13.812], [6.66, 10.376, 8.689], [6.28, 5.552, 6.524], [3.852, 8.416, 7.493], [5.303, 1.534, 5.436], [3.381, 3.003, 6.284], [5.571, 2.79, 7.863], [1.128, 8.597, 5.624], [7.549, 4.228, 12.91], [5.718, 0.02, 5.884], [2.946, 6.941, 5.533], [0.405, 4.893, 20.229], [7.417, 8.757, 18.587], [5.701, 8.729, 22.198], [8.963, 5.039, 18.216], [4.055, 7.278, 20.066], [5.699, 3.482, 22.199], [8.962, -0.089, 18.259], [7.452, 3.156, 24.01], [7.451, 8.408, 24.011], [3.949, 4.597, 22.492], [0.223, -0.255, 20.223], [7.494, -0.44, 20.317], [9.096, 1.017, 19.983], [9.2, 8.731, 22.194], [0.458, 0.714, 23.957], [7.45, 9.845, 22.484], [8.162, 0.519, 16.575], [0.554, 3.961, 18.264], [7.561, 3.572, 18.602], [9.203, 0.756, 22.003], [3.952, 0.714, 23.957], [2.197, 3.484, 22.2], [4.178, 1.886, 14.38], [2.187, 5.401, 18.37], [3.951, 9.844, 22.485], [4.093, -0.425, 20.25], [0.448, 3.154, 24.018], [0.331, 7.473, 20.177], [3.805, 8.927, 16.732], [5.7, 6.007, 22.008], [2.2, 7.26, 23.589], [7.516, 4.8, 20.367], [2.2, 2.007, 23.584], [3.772, 3.89, 18.404], [9.2, 2.01, 23.585], [9.266, 7.758, 18.195], [0.341, 9.003, 18.702], [0.446, 8.407, 24.012], [0.45, 4.595, 22.492], [9.198, 6.246, 19.898], [2.165, 8.168, 18.644], [2.203, 0.76, 21.997], [7.326, 2.098, 19.932], [2.148, 6.511, 20.009], [3.946, 3.154, 24.013], [5.764, 6.096, 19.866], [4.206, 8.77, 18.646], [9.203, 3.479, 22.198], [7.443, 0.717, 23.955], [4.004, 4.79, 20.295], [0.456, 5.967, 23.961], [0.449, 9.847, 22.484], [5.859, -0.331, 18.306], [2.205, 6.01, 22.005], [2.199, 8.735, 22.202], [9.2, 6.006, 22.008], [7.452, 5.966, 23.963], [7.484, 7.335, 20.086], [5.637, 0.861, 19.904], [5.698, 0.757, 21.999], [3.951, 8.404, 24.011], [5.701, 7.258, 23.589], [5.808, 7.513, 18.26], [4.758, 2.191, 18.781], [9.2, 7.262, 23.587], [5.891, 4.718, 18.332], [3.848, 4.252, 16.461], [5.698, 2.009, 23.582], [7.452, 4.596, 22.49], [3.95, 5.964, 23.967], [0.429, 4.543, 16.384], [2.092, 2.747, 18.217], [1.434, 1.392, 15.076], [5.592, 8.115, 14.678], [2.852, 0.402, 12.58], [7.357, 2.357, 16.871], [2.143, 3.718, 14.543], [4.161, 1.929, 10.405], [2.673, 6.713, 16.157], [9.112, 6.151, 15.854], [9.617, 2.565, 18.824], [9.494, 0.446, 15.157], [5.791, 3.555, 14.86], [5.994, 0.905, 11.835], [3.566, 0.971, 16.622], [9.075, 1.652, 12.201], [7.479, 9.222, 16.471]]}, "run_times": ["melt and quench of 2 cells with the learned potential PET-MAD, 64 runs (159 atoms): 1,975 to 6,452 s each on 4 vCPUs (AMD EPYC, Intel Xeon).", "r²SCAN relaxation, 127 runs (159 atoms): 155 to 1,009 s each on 16 vCPUs (AMD EPYC, Intel Xeon).", "HSE06 single point, 4 runs (159 atoms): 439 to 896 s each on 16 vCPUs (AMD EPYC, Intel Xeon).", "r²SCAN relaxation (159 atoms): 468 s on 16 vCPUs (AMD EPYC)."]}